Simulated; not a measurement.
{"formula": "Hf2InC", "space_group": "P6_3/mmc", "property": "relaxed structure and ground state", "method": {"name": "r²SCAN+rVV10", "program": "dft", "spin_orbit_shift_from": {"band gap": "r²SCAN+rVV10+SOC", "formation energy": "r²SCAN+rVV10+SOC"}, "in_general": "The crystal is relaxed with density functional theory in a plane-wave PAW code, using r²SCAN+rVV10, with spin. That is r²SCAN, a meta-GGA functional, with the nonlocal rVV10 term for dispersion forces. DFT starts from a learned potential's guess (PET-MAD or PET-OMat) where that lies near the starting structure, and from the starting structure too where the guess goes far. A few collinear magnetic orders are tried wherever a moment survives, and the relaxation keeps the starting symmetry unless such an order lowers it. All this is at 0 K, for perfectly ordered crystals, without zero-point energy, spin–orbit coupling or a Hubbard U.", "caveats": ["In tests, the formation energies of hafnium's oxides and nitrides differed by up to 0.07 eV per atom between programs that used the same functional."]}, "values": {"volume_Å3_per_atom": 17.41, "density_g_per_cm3": 11.54, "formation_energy_eV_per_atom": -0.842, "cohesive_energy_eV_per_atom": 6.77, "band_gap_eV": 0.0, "formation_energy_with_spin_orbit_eV_per_atom": -0.845, "band_gap_with_spin_orbit_eV": 0.0, "magnetic_order": "none"}, "structure": {"cell": {"a": 3.304, "c": 14.73}, "sites": [["Hf", "4f", "1/3", "2/3", 0.5828], ["In", "2c", "1/3", "2/3", 0.25], ["C", "2a", 0, 0, 0]], "relaxed_in": "r²SCAN+rVV10", "starting_structure": "a calculated one from the Materials Project", "before_relaxation": {"space_group": "P6_3/mmc", "cell": {"a": 3.31, "c": 14.773}, "sites": [["Hf", "4f", "1/3", "2/3", 0.5823], ["In", "2c", "1/3", "2/3", 0.25], ["C", "2a", 0, 0, 0]]}}, "notes_on_the_results": {"notes": ["Relaxed Hf₂InC: space group P6_3/mmc, 8 atoms in the primitive cell, 17.41 Å³ per atom, 11.54 g/cm³", "Neighbours: Hf has 3 C at 2.26 Å, 9 Hf (3 at 3.10 and 6 at 3.30 Å) and 3 In at 3.12 Å. In has 6 Hf at 3.12 Å and 6 In at 3.30 Å [anticuboctahedron]. C has 6 Hf at 2.26 Å [CHf₆ octahedron, angles 86 to 94°].", "Formation energy: −0.842 eV per atom, from hcp Hf (space group P6_3/mmc), fcc In (space group Fm-3m) and graphite (space group P6_3/mmc).", "Magnetism: no moments. No lower state came from starting with parallel spins.", "Band gap (r²SCAN+rVV10): none, so it is a metal. The density of states at the Fermi level, averaged over about 0.1 eV, is 0.23 per eV per atom.", "In r²SCAN+rVV10 it is a metal with spin–orbit coupling and without it. The coupling hardly changes the density of states at the Fermi level.", "In r²SCAN+rVV10 the coupling lowers the formation energy by 0.003 eV per atom, to −0.845."]}, "run_times": {"this_calculation": ["r²SCAN+rVV10 single point, 5 runs (8 atoms): from 5 s (363 k-points, light settings) to 17 s (98 k-points, spin-polarised) on 4 vCPUs, summing to 63 s.", "r²SCAN+rVV10 relaxation (8 atoms, 363 k-points, 5 steps): 8 s on 16 vCPUs (Intel Xeon).", "r²SCAN+rVV10 single point with band energies (8 atoms, 432 k-points, bands at 150 k-points): 14 s on 16 vCPUs (Intel Xeon).", "r²SCAN+rVV10 single point with density of states (8 atoms, 162 k-points, 1,296-point k-mesh for the density of states): 10 s on 4 vCPUs (AMD EPYC).", "r²SCAN+rVV10+SOC single point with density of states (8 atoms, 162 k-points, 1,296-point k-mesh for the density of states): 25 s on 16 vCPUs (AMD EPYC).", "Together these used 17 vCPU-minutes."]}}